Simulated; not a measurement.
{"material": "amorphous SiO₂/largely crystalline HfO₂ with an oxide layer of 75% W and 25% Ce", "family": "dipole layers between amorphous silica and largely crystalline hafnia", "design": {"dopant": "W", "codopant": "Ce", "share": 25}, "added_cations_1e14_per_cm2": {"Ce": 1.81, "W": 5.44}, "method": "Learned potentials made this structure. NEP89 quenched the two films, and PET-MAD relaxed them, and then, with every mass set to 25 u, melted the middle of the stack at 5000 K, held it at 3200 K for 4.5 ps, cooled it to 1400 K in 9 ps and then to 100 K, and relaxed it. r²SCAN at 500 eV (PAW, Γ point, dipole correction) then relaxed it for up to 12 steps, towards 0.12 eV/Å. Atoms tagged 0 stayed where the potentials put them, and those tagged 2 moved as one body. The undoped stacks' and crystalline oxides' values were calculated beforehand in the DFT code, with the same PAW files. A threshold shift is the vacuum step of a blank, which is the same stack with a layer of HfO₂, less this stack's.", "check_against_measurements": "This method missed its check: for six elements, differences between mean shifts were 0.32 V off, where 0.25 was allowed and predicting no change gives 0.44. That supports a large change's direction, and not its size. The other quantities are unchecked. No measured shift was compared for Ce. No measured shift was compared for W.", "limits": "There is no silicon channel, gate metal or fixed charge, and the layer was put at the interface by hand. The potentials have no explicit long-range electrostatics. PET-MAD's energies favour large dipoles more than r²SCAN's do, so it probably exaggerates differences between layers. The slab's free faces can set its gap. The melt's height is fixed by an assumed volume for each oxide, which the added thickness mostly repeats.", "note": "This is one small glass. Its step scatters from glass to glass by 0.6 to 1.2 V, depending on the layer, so only the mean of many is a prediction. A state's shares are as the DFT code divides it among the atoms, and another division would give other shares.", "zero_of_the_shifts": "The blank only adds HfO₂ to HfO₂, which should shift nothing, yet its vacuum step lies 0.26 ± 0.05 V from that of the stack with no layer, for an unknown cause. So the zero of these shifts is unsure by about that much, and those from the blank were mostly more negative than the measured ones.", "threshold_shift_of_all_cells_V": {"mean": -0.38, "standard_error": 0.066, "cells": 123, "mean_from_the_stack_with_no_layer": -0.108}, "r2SCAN": {"vacuum_step_hafnia_less_silica_eV": -1.943, "slab_gap_eV": 1.004, "highest_filled_state_shares": {"O": 0.94, "Si": 0.03, "Hf": 0.03, "W": 0.0, "Ce": 0.0}, "lowest_empty_state_shares": {"O": 0.04, "Si": 0.0, "Hf": 0.0, "W": 0.0, "Ce": 0.96}, "threshold_shift_V": 0.936, "largest_force_left_eV_per_angstrom": 0.454, "dopants": {"Ce": {"effective_coordination_number": 4.27, "oxygen_bond_angstrom": 2.183, "share_of_its_oxygens_on_Si": 0.0, "share_of_its_oxygens_on_Hf": 0.6}, "W": {"effective_coordination_number": 4.48, "oxygen_bond_angstrom": 1.832, "share_of_its_oxygens_on_Si": 0.31, "share_of_its_oxygens_on_Hf": 0.38}}, "Si_O_Si_bridges": 44, "oxygens_on_one_Si": 9, "O_O_bonds": 0}, "structure_from_the_learned_potentials": {"cell_angstrom": [10.5, 10.5, 30.0], "elements": "O Si O Si O O O O O O Si O Si O O O O Si O Si O O O Si O O Si O O O O Si Si Si O O Si O Si O O O O O O O Si Si Si O Si O Si Si O Si O O O O Si O Si Si O O O O O O Si O O Hf O O Hf Hf Hf Hf O Hf O O Hf O Hf Hf Hf Hf O Hf O O O Hf O O Hf Hf O O O O O O O O O O O Hf Hf O O O O O Hf O Hf Hf O Hf Hf O O O Hf O O O O O O O Hf O O O O O O O W O O Ce W Ce O O O O W O O O O O O W O O O W O W O O O O O O", "tags": "011100111010010010100100011001100000111000110001110100000111101111111011211212222112122221111221122112222122121211212221211211122221121111121211111111111111111111111111111111", "positions_angstrom": [[3.092, 1.121, 7.398], [1.137, 9.04, 10.191], [5.326, 5.867, 9.565], [6.633, 8.504, 10.878], [2.183, 6.984, 5.606], [3.866, 6.94, 7.647], [1.678, 2.186, 9.426], [10.306, 8.331, 9.596], [3.825, 0.26, 11.044], [9.058, 6.115, 8.316], [3.67, 9.12, 11.39], [5.565, 9.463, 7.239], [1.804, 0.98, 8.363], [0.368, 6.06, 10.459], [3.583, 2.873, 5.584], [0.832, 9.074, 6.245], [9.747, 2.949, 10.046], [8.568, 6.41, 6.805], [1.732, 10.12, 9.185], [7.041, 9.083, 7.801], [3.903, 4.361, 7.881], [6.264, 4.909, 17.413], [1.005, 6.893, 7.918], [4.42, 4.039, 6.366], [9.868, 6.897, 5.916], [7.185, 6.946, 11.087], [7.462, 1.026, 11.915], [9.535, 0.22, 5.237], [8.294, 2.97, 7.866], [3.164, 1.283, 13.281], [5.04, 8.328, 11.278], [8.001, 0.454, 5.77], [0.483, 0.132, 5.972], [3.167, 1.306, 5.792], [6.786, 10.088, 5.032], [8.024, 4.979, 6.183], [4.149, 4.487, 12.382], [5.603, 5.06, 12.009], [8.05, 3.155, 14.057], [7.524, 7.674, 7.047], [7.779, 2.079, 5.591], [0.487, 0.898, 7.418], [6.912, 8.765, 9.322], [6.11, 6.153, 14.981], [7.997, 10.326, 7.299], [5.934, 3.531, 6.573], [3.774, 6.914, 6.003], [8.185, 2.957, 9.574], [4.332, 1.467, 12.103], [2.558, 8.268, 10.529], [7.532, 3.424, 6.515], [2.876, 5.194, 16.575], [3.947, 5.738, 8.754], [5.308, 9.598, 5.642], [4.627, 8.132, 5.291], [0.841, 7.464, 6.394], [4.285, 0.281, 5.225], [7.56, 1.63, 10.311], [8.717, 0.405, 12.843], [0.841, 1.567, 11.889], [0.692, 2.618, 10.638], [4.343, 5.45, 5.538], [10.367, 6.776, 9.077], [6.458, 5.525, 10.684], [7.418, 4.34, 10.096], [2.928, 5.6, 12.091], [4.035, 3.024, 11.666], [2.648, 5.548, 9.618], [1.295, 3.909, 11.355], [1.712, 0.873, 5.16], [1.774, 5.362, 10.919], [5.853, 1.245, 12.479], [3.646, 3.015, 22.962], [9.058, 6.484, 20.775], [9.68, 7.983, 14.421], [8.846, 8.261, 24.916], [1.076, 8.265, 19.64], [10.143, 3.01, 24.544], [2.232, 8.262, 23.443], [4.895, 3.01, 24.546], [6.367, 10.01, 23.154], [6.542, 8.263, 19.434], [7.526, 6.486, 19.366], [8.896, 6.509, 22.958], [9.091, 9.996, 20.82], [8.846, 1.263, 24.916], [10.143, 6.51, 24.544], [10.144, 10.009, 24.545], [7.48, 1.26, 23.44], [6.547, 4.619, 19.407], [2.433, 8.29, 21.331], [3.845, 10.052, 20.878], [5.012, 1.178, 21.102], [8.895, 10.009, 22.959], [3.597, 8.263, 24.92], [6.448, 1.326, 19.616], [7.225, 9.343, 14.829], [3.597, 4.767, 24.92], [2.231, 4.763, 23.444], [3.587, 6.512, 20.872], [10.176, 2.125, 18.167], [0.787, 4.76, 24.966], [3.597, 1.264, 24.919], [8.847, 4.762, 24.917], [1.118, 6.512, 23.155], [2.188, 2.992, 19.316], [8.897, 3.011, 22.958], [6.04, 8.26, 24.964], [10.26, 1.367, 20.839], [6.368, 3.01, 23.155], [8.783, 1.982, 14.975], [4.894, 10.01, 24.545], [1.167, 1.162, 19.324], [2.911, 8.58, 17.352], [6.039, 1.26, 24.967], [7.752, 8.224, 21.27], [1.118, 3.011, 23.157], [1.118, 10.012, 23.156], [7.481, 4.76, 23.441], [10.251, 8.241, 21.158], [2.23, 1.262, 23.445], [9.068, 9.996, 14.515], [10.292, 6.758, 19.147], [7.48, 8.261, 23.441], [3.646, 2.987, 20.757], [2.385, 6.62, 19.278], [5.039, 5.275, 20.463], [3.646, 10.012, 22.961], [4.894, 6.51, 24.544], [6.367, 6.51, 23.154], [3.646, 6.513, 22.96], [7.748, 4.766, 21.309], [2.239, 0.914, 17.409], [0.789, 8.261, 24.968], [0.719, 9.613, 11.646], [2.474, 1.274, 21.224], [9.096, 3.016, 20.923], [7.731, 1.225, 21.308], [2.611, 4.734, 21.346], [0.789, 1.26, 24.968], [8.405, 3.65, 16.844], [6.039, 4.759, 24.966], [9.372, 0.17, 16.407], [5.926, 8.067, 17.564], [3.538, 10.183, 17.517], [10.426, 9.92, 19.237], [8.642, 4.655, 14.422], [1.058, 4.937, 18.582], [1.68, 0.205, 12.862], [5.652, 8.344, 15.558], [7.555, 9.989, 19.445], [4.882, 10.407, 18.887], [8.397, 6.428, 16.287], [4.507, 10.32, 16.032], [2.872, 5.678, 14.917], [7.223, 1.326, 17.587], [0.157, 5.128, 16.743], [1.123, 5.984, 14.521], [3.881, 4.381, 14.01], [6.604, 3.468, 14.876], [3.638, 7.239, 14.812], [8.796, 1.86, 16.95], [0.346, 7.799, 16.779], [2.955, 9.259, 12.869], [7.748, 2.973, 19.461], [7.166, 4.99, 15.824], [7.122, 9.833, 11.556], [10.135, 6.702, 15.686], [7.89, 2.663, 12.564], [2.432, 9.976, 19.446], [10.19, 4.604, 20.448], [5.18, 2.98, 19.375], [4.896, 8.236, 20.566], [0.767, 10.492, 14.306]]}, "structure_after_r2SCAN": {"cell_angstrom": [10.5, 10.5, 30.0], "elements": "O Si O Si O O O O O O Si O Si O O O O Si O Si O O O Si O O Si O O O O Si Si Si O O Si O Si O O O O O O O Si Si Si O Si O Si Si O Si O O O O Si O Si Si O O O O O O Si O O Hf O O Hf Hf Hf Hf O Hf O O Hf O Hf Hf Hf Hf O Hf O O O Hf O O Hf Hf O O O O O O O O O O O Hf Hf O O O O O Hf O Hf Hf O Hf Hf O O O Hf O O O O O O O Hf O O O O O O O W O O Ce W Ce O O O O W O O O O O O W O O O W O W O O O O O O", "tags": "011100111010010010100100011001100000111000110001110100000111101111111011211212222112122221111221122112222122121211212221211211122221121111121211111111111111111111111111111111", "positions_angstrom": [[3.092, 1.121, 7.398], [1.111, 9.048, 10.185], [5.324, 5.882, 9.558], [6.61, 8.506, 10.875], [2.183, 6.984, 5.606], [3.866, 6.94, 7.647], [1.663, 2.206, 9.401], [10.283, 8.346, 9.574], [3.719, 0.266, 11.02], [9.058, 6.115, 8.316], [3.618, 9.129, 11.393], [5.565, 9.463, 7.239], [1.804, 0.98, 8.363], [0.368, 6.097, 10.457], [3.583, 2.873, 5.584], [0.832, 9.074, 6.245], [9.721, 2.97, 10.051], [8.568, 6.41, 6.805], [1.725, 10.123, 9.187], [7.041, 9.083, 7.801], [3.903, 4.361, 7.881], [6.318, 4.977, 17.301], [1.005, 6.893, 7.918], [4.42, 4.039, 6.366], [9.868, 6.897, 5.916], [7.152, 6.95, 11.108], [7.406, 1.02, 11.903], [9.535, 0.22, 5.237], [8.294, 2.97, 7.866], [3.117, 1.309, 13.252], [5.015, 8.38, 11.291], [8.001, 0.454, 5.77], [0.483, 0.132, 5.972], [3.167, 1.306, 5.792], [6.786, 10.088, 5.032], [8.024, 4.979, 6.183], [4.113, 4.475, 12.358], [5.567, 5.061, 12.002], [7.844, 3.144, 14.07], [7.524, 7.674, 7.047], [7.779, 2.079, 5.591], [0.487, 0.898, 7.418], [6.893, 8.753, 9.318], [6.417, 6.51, 15.019], [7.997, 10.326, 7.299], [5.934, 3.531, 6.573], [3.774, 6.914, 6.003], [8.167, 2.967, 9.568], [4.267, 1.465, 12.059], [2.52, 8.26, 10.532], [7.532, 3.424, 6.515], [3.23, 5.501, 16.468], [3.947, 5.738, 8.754], [5.308, 9.598, 5.642], [4.627, 8.132, 5.291], [0.841, 7.464, 6.394], [4.285, 0.281, 5.225], [7.536, 1.64, 10.303], [8.69, 0.469, 12.85], [0.809, 1.583, 11.848], [0.677, 2.64, 10.607], [4.343, 5.45, 5.538], [10.358, 6.79, 9.068], [6.437, 5.529, 10.688], [7.4, 4.351, 10.091], [2.893, 5.614, 12.102], [4.012, 3.027, 11.613], [2.656, 5.54, 9.626], [1.277, 3.926, 11.335], [1.712, 0.873, 5.16], [1.758, 5.38, 10.911], [5.77, 1.151, 12.439], [3.403, 2.903, 22.908], [8.92, 6.332, 20.779], [9.85, 8.28, 14.791], [8.604, 8.149, 24.863], [0.815, 8.164, 19.503], [9.9, 2.898, 24.491], [1.989, 8.151, 23.39], [4.652, 2.899, 24.492], [6.124, 9.899, 23.1], [6.306, 7.945, 19.503], [7.602, 6.385, 19.256], [8.653, 6.398, 22.905], [8.793, 9.868, 20.768], [8.603, 1.151, 24.862], [9.9, 6.398, 24.49], [9.902, 9.898, 24.492], [7.237, 1.149, 23.387], [6.432, 4.64, 19.291], [2.181, 8.217, 21.258], [3.539, 9.997, 20.781], [4.748, 1.111, 21.098], [8.652, 9.898, 22.905], [3.354, 8.152, 24.866], [6.204, 1.269, 19.61], [7.235, 9.507, 14.963], [3.354, 4.655, 24.867], [1.988, 4.652, 23.391], [3.429, 6.563, 20.77], [9.945, 2.239, 18.415], [0.544, 4.649, 24.913], [3.354, 1.152, 24.865], [8.604, 4.65, 24.864], [0.875, 6.401, 23.102], [2.014, 2.807, 19.28], [8.654, 2.899, 22.904], [5.797, 8.148, 24.911], [10.008, 1.196, 20.866], [6.126, 2.898, 23.102], [8.402, 1.905, 15.053], [4.652, 9.898, 24.492], [0.888, 1.008, 19.284], [3.212, 8.704, 16.893], [5.796, 1.148, 24.914], [7.512, 8.052, 21.26], [0.875, 2.899, 23.104], [0.875, 9.901, 23.103], [7.238, 4.649, 23.387], [9.994, 8.145, 21.052], [1.987, 1.15, 23.391], [9.026, 10.261, 14.614], [10.192, 6.501, 19.195], [7.237, 8.149, 23.388], [3.397, 2.803, 20.75], [2.246, 6.6, 19.196], [5.124, 6.018, 19.914], [3.403, 9.9, 22.907], [4.651, 6.398, 24.491], [6.124, 6.398, 23.1], [3.404, 6.402, 22.907], [7.49, 4.658, 21.241], [1.866, 0.89, 17.294], [0.546, 8.149, 24.915], [0.68, 9.622, 11.641], [2.159, 1.105, 21.172], [8.884, 2.87, 20.847], [7.476, 1.177, 21.269], [2.641, 4.673, 21.191], [0.546, 1.148, 24.915], [8.45, 3.716, 16.827], [5.796, 4.648, 24.913], [9.481, 0.401, 16.541], [5.915, 8.181, 17.577], [3.368, 10.392, 17.34], [10.117, 9.837, 19.194], [8.621, 4.559, 14.369], [0.938, 4.778, 18.697], [1.631, 0.236, 12.834], [5.527, 8.634, 15.625], [7.15, 9.865, 19.531], [4.504, 10.676, 18.824], [8.687, 6.395, 16.325], [4.465, 10.817, 16.031], [3.016, 5.843, 14.813], [7.032, 1.282, 17.577], [0.467, 5.254, 16.767], [1.255, 6.377, 14.644], [3.834, 4.361, 13.978], [6.47, 3.679, 14.878], [3.955, 7.274, 14.466], [8.609, 1.928, 17.075], [0.483, 7.955, 17.238], [2.904, 9.282, 12.872], [7.549, 2.892, 19.36], [7.274, 5.151, 15.746], [7.151, 9.823, 11.544], [10.379, 6.966, 15.929], [7.688, 2.658, 12.583], [2.188, 9.807, 19.224], [10.044, 4.461, 20.595], [5.002, 3.16, 19.588], [4.668, 8.359, 20.611], [0.717, 10.647, 14.303]]}, "run_times": ["melt and quench of 2 cells with the learned potential PET-MAD, 64 runs (174 atoms): 2,205 to 5,605 s each on 4 vCPUs (AMD EPYC, Intel Xeon).", "r²SCAN relaxation, 128 runs (174 atoms): 479 to 16,549 s each on 16 vCPUs (AMD EPYC, Intel Xeon).", "HSE06 single point, 4 runs (174 atoms): 662 to 1,140 s each on 16 vCPUs (AMD EPYC, Intel Xeon)."]}